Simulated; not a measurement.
{"material": "LaC₂ on BAs(001)", "family": "metallic compounds on III–V and II–VI semiconductors", "design": {"semiconductor": "BAs", "face": "(001)", "contact": "LaC2"}, "name": "LaC₂ on BAs(001)", "semiconductor": "BAs", "semiconductor_face": "(001)", "contact": "LaC2", "contact_structure": "relaxed from COD 4124622", "contact_space_group": "I4/mmm", "spin": "none, so any magnetic order is left out", "terminating_element": null, "segregated_element": null, "method": "Periodic cells of alternating semiconductor and contact, each with two interfaces and its own orientation of the contact, which takes the strain. The learned potential PET-MAD chose each cell's endings and arrangement. Our DFT code then relaxed all but the semiconductor's middle in r²SCAN (PAW, 480 eV). A barrier joins r²SCAN's Fermi level to the bulk's HSE06 band edges through the electrostatic potential in that middle, with spin–orbit coupling in the valence edge. It and the interface energy are means of the cell's two interfaces. The interface energy is against the bulk semiconductor and the strained contact, whose strain energy is the learned potential's, at the chemical potentials given, which are in the middle of any range that is left free, and against the pure element for any added atoms. That with no reservoir has each cell at the potentials that favour it least, of those that the two crystals allow. A relaxation has settled once its forces are under 0.12 eV/Å and the next step promises under 0.03 eV, or once they are under 0.35 eV/Å and two steps have gained under 0.03 eV.", "check_against_measurements": {"summary": "This method failed its comparison with measurements on such contacts. Against 47 published barriers of cleanly laid contacts on III–V crystals, nearly all pure metals and two on an antimony-covered face, it was 0.30 eV off (root mean square), and 0.19 eV too low on average. The difference between two contacts on one crystal was 0.22 eV off, which is worse than the 0.17 eV of predicting none, though the difference between two semiconductors under one metal did beat that. These compounds, the ordered alloys and interface energies are unchecked. So these values are this method's, and aren't known to be a real contact's.", "properties": {}}, "notes": ["arsenic's chemical potential is against its layers as r²SCAN relaxed them, which lie much further apart than in grey arsenic", "every interface is clean and at 0 K; the search lets the outer 3 to 4 Å of each crystal mix, which for a reactive metal can take up most or all of the contact, as that may be only 11 Å thick", "the search is short and can miss the lowest arrangement, and the barriers have no image lowering or band bending", "the k-mesh is shifted to leave out the zone's centre, so states at a band's very edge aren't sampled; a negative barrier means that the Fermi level lies in the band, and its size is rough", "VASP supplied the band edges' small steps from the k-mesh to the true extrema, and the spin–orbit shift"], "caution": "Some of these results are doubtful; see the notes after them.", "electron_barrier_eV": 1.31, "hole_barrier_eV": 0.45, "hse06_band_gap_eV": 1.76, "interface_energy_J_per_m2": -0.56, "interface_energy_with_no_reservoir_J_per_m2": -0.15, "values_are": "means over the cells", "cells_without_a_result": 0, "barrier_standard_error_eV": 0.14, "barrier_standard_error_is": "from the 0.14 eV by which such a contact's cells usually scatter", "chemical_potentials_against_the_elements_eV": {"B": -0.1, "As": -0.1, "La": -0.6, "C": -0.3}, "cells": [{"contact_face": "(101)", "contact_strains_percent": [-1.4, -4.3], "area_angstrom2": 57.3, "formula": "C32As45B40La20", "electron_barrier_eV": 1.31, "hole_barrier_eV": 0.45, "interface_energy_J_per_m2": -0.56, "k_mesh": [4, 4, 1], "largest_force_eV_per_angstrom": 0.115, "relaxation_settled": true, "thickest_mixed_layer_angstrom": 0.0, "contact_atoms": 52, "contact_atoms_over_3.6_angstrom_from_the_semiconductors": 44, "structure_from_the_learned_potential": {"lattice_angstrom": [[3.384, 6.769, 0.0], [-6.769, 3.384, 0.0], [3.011, 1.314, 37.621]], "species": ["C", "C", "C", "C", "C", "C", "C", "C", "La", "La", "La", "La", "As", "As", "As", "As", "As", "B", "B", "B", "B", "B", "As", "As", "As", "As", "As", "B", "B", "B", "B", "B", "As", "As", "As", "As", "As", "B", "B", "B", "B", "B", "As", "As", "As", "As", "As", "B", "B", "B", "B", "B", "As", "As", "As", "As", "As", "B", "B", "B", "B", "B", "As", "As", "As", "As", "As", "B", "B", "B", "B", "B", "As", "As", "As", "As", "As", "B", "B", "B", "B", "B", "As", "As", "As", "As", "As", "B", "B", "B", "B", "B", "As", "As", "As", "As", "As", "La", "La", "La", "La", "C", "C", "C", "C", "C", "C", "C", "C", "La", "La", "La", "La", "C", "C", "C", "C", "C", "C", "C", "C", "La", "La", "La", "La", "C", "C", "C", "C", "C", "C", "C", "C", "La", "La", "La", "La"], "cartesian_positions_angstrom": [[0.308, 8.07, -13.274], [0.338, 3.922, -13.26], [-3.091, 5.552, -13.242], [-3.076, 9.88, -13.21], [-2.571, 2.268, -12.58], [0.82, 4.883, -12.541], [-2.597, 6.513, -12.526], [-5.984, 4.06, -12.476], [-1.645, 8.502, -11.326], [-1.621, 4.218, -11.291], [-4.984, 6.096, -11.152], [1.727, 6.851, -11.102], [-3.457, 8.324, -9.042], [0.043, 5.167, -9.016], [-0.051, 1.755, -9.016], [-3.318, 2.031, -8.908], [-3.388, 4.712, -8.902], [-1.729, 8.484, -7.833], [-5.122, 5.061, -7.794], [-1.65, 5.039, -7.784], [1.695, 5.085, -7.785], [-1.651, 1.726, -7.729], [-1.688, 6.774, -6.635], [-5.071, 6.766, -6.588], [-5.135, 3.377, -6.574], [1.693, 6.772, -6.573], [-1.642, 3.397, -6.522], [-0.008, 6.768, -5.406], [-3.395, 3.389, -5.4], [-3.376, 6.773, -5.41], [-6.788, 3.386, -5.363], [0.03, 3.382, -5.354], [-3.39, 1.693, -4.198], [-3.385, 5.083, -4.199], [-3.385, 8.457, -4.189], [0.004, 1.691, -4.173], [0.005, 5.084, -4.185], [1.692, 5.077, -2.992], [-1.692, 1.692, -2.992], [-1.692, 5.077, -2.992], [-1.692, 8.461, -2.992], [-5.077, 5.077, -2.992], [1.692, 6.769, -1.795], [-1.692, 3.384, -1.795], [-1.692, 6.769, -1.795], [-5.077, 3.384, -1.795], [1.692, 3.384, -1.795], [-3.384, 6.769, -0.598], [-6.769, 3.384, -0.598], [0.0, 3.384, -0.598], [0.0, 6.769, -0.598], [-3.384, 3.384, -0.598], [-3.384, 8.461, 0.598], [0.0, 1.692, 0.598], [0.0, 5.077, 0.598], [-3.384, 1.692, 0.598], [-3.384, 5.077, 0.598], [-1.692, 5.077, 1.795], [-1.692, 8.461, 1.795], [-5.077, 5.077, 1.795], [1.692, 5.077, 1.795], [-1.692, 1.692, 1.795], [-1.692, 6.769, 2.992], [-5.077, 3.384, 2.992], [-5.077, 6.769, 2.992], [1.692, 6.769, 2.992], [-1.692, 3.384, 2.992], [-0.0, 3.375, 4.188], [-0.001, 6.768, 4.185], [-3.386, 3.391, 4.187], [-3.385, 6.771, 4.188], [-3.384, 10.148, 4.189], [0.003, 5.069, 5.376], [-3.392, 1.698, 5.376], [-3.392, 5.086, 5.39], [-3.382, 8.459, 5.393], [0.007, 1.679, 5.39], [-1.701, 1.671, 6.559], [-1.689, 5.102, 6.566], [1.686, 5.038, 6.582], [-1.687, 8.492, 6.594], [-5.076, 5.069, 6.612], [-1.699, 3.387, 7.697], [1.682, 6.725, 7.735], [-1.688, 6.814, 7.764], [-5.081, 6.74, 7.827], [-5.072, 3.401, 7.847], [-0.08, 3.374, 8.955], [0.013, 6.759, 8.964], [3.321, 6.747, 8.98], [-3.301, 3.394, 8.989], [-3.351, 6.79, 9.0], [-0.36, 1.678, 10.162], [-0.214, 5.064, 10.17], [-3.057, 5.103, 10.184], [-3.076, 1.676, 10.186], [-3.437, 8.47, 10.206], [1.673, 6.173, 12.541], [-1.693, 3.574, 12.561], [-1.685, 7.777, 12.608], [-5.09, 5.272, 12.616], [-4.119, 3.007, 13.79], [-4.139, 7.262, 13.793], [-0.708, 5.535, 13.838], [-0.726, 1.328, 13.853], [-3.64, 8.23, 14.507], [-3.627, 3.975, 14.52], [-0.238, 2.299, 14.566], [-0.224, 6.498, 14.567], [-2.639, 5.97, 15.883], [-6.009, 3.432, 15.888], [0.765, 4.29, 15.898], [-2.636, 1.756, 15.888], [-1.64, 7.978, 17.338], [-5.011, 5.435, 17.342], [1.76, 6.289, 17.341], [-1.639, 3.754, 17.338], [-1.157, 8.926, 18.049], [-4.536, 6.389, 18.052], [2.235, 7.244, 18.047], [-1.154, 4.704, 18.046], [-3.533, 4.169, 19.457], [-3.535, 8.398, 19.458], [-0.152, 2.474, 19.452], [-0.149, 6.706, 19.45], [-2.528, 6.184, 20.864], [-5.919, 3.637, 20.864], [0.841, 4.47, 20.851], [-2.536, 1.941, 20.853], [-2.047, 7.137, 21.574], [-5.432, 4.586, 21.573], [1.32, 5.421, 21.564], [-2.065, 2.895, 21.568], [-4.426, 2.366, 23.002], [-4.437, 6.596, 22.999], [-1.069, 0.654, 22.982], [-1.053, 4.896, 22.986]]}, "structure_relaxed_in_r2scan": {"lattice_angstrom": [[3.384, 6.769, 0.0], [-6.769, 3.384, 0.0], [3.004, 1.298, 37.667]], "species": ["C", "C", "C", "C", "C", "C", "C", "C", "La", "La", "La", "La", "As", "As", "As", "As", "As", "B", "B", "B", "B", "B", "As", "As", "As", "As", "As", "B", "B", "B", "B", "B", "As", "As", "As", "As", "As", "B", "B", "B", "B", "B", "As", "As", "As", "As", "As", "B", "B", "B", "B", "B", "As", "As", "As", "As", "As", "B", "B", "B", "B", "B", "As", "As", "As", "As", "As", "B", "B", "B", "B", "B", "As", "As", "As", "As", "As", "B", "B", "B", "B", "B", "As", "As", "As", "As", "As", "B", "B", "B", "B", "B", "As", "As", "As", "As", "As", "La", "La", "La", "La", "C", "C", "C", "C", "C", "C", "C", "C", "La", "La", "La", "La", "C", "C", "C", "C", "C", "C", "C", "C", "La", "La", "La", "La", "C", "C", "C", "C", "C", "C", "C", "C", "La", "La", "La", "La"], "cartesian_positions_angstrom": [[0.318, 8.1, -13.28], [0.345, 3.953, -13.274], [-3.078, 5.575, -13.24], [-3.053, 9.906, -13.23], [-2.567, 2.323, -12.607], [0.824, 4.918, -12.542], [-2.576, 6.561, -12.554], [-5.987, 4.103, -12.486], [-1.631, 8.547, -11.344], [-1.603, 4.243, -11.316], [-4.978, 6.143, -11.184], [1.748, 6.87, -11.14], [-3.457, 8.323, -9.033], [0.039, 5.143, -8.995], [-0.049, 1.722, -8.994], [-3.318, 1.906, -8.916], [-3.397, 4.792, -8.926], [-1.721, 8.469, -7.833], [-5.11, 5.059, -7.792], [-1.666, 5.034, -7.789], [1.69, 5.074, -7.773], [-1.665, 1.718, -7.722], [-1.695, 6.764, -6.621], [-5.076, 6.757, -6.578], [-5.124, 3.369, -6.579], [1.693, 6.768, -6.564], [-1.66, 3.394, -6.527], [-0.01, 6.764, -5.396], [-3.397, 3.384, -5.392], [-3.38, 6.768, -5.398], [-6.783, 3.383, -5.362], [0.021, 3.379, -5.353], [-3.391, 1.69, -4.193], [-3.386, 5.077, -4.192], [-3.385, 8.454, -4.186], [0.002, 1.688, -4.171], [0.004, 5.081, -4.182], [1.692, 5.077, -2.992], [-1.692, 1.692, -2.992], [-1.692, 5.077, -2.992], [-1.692, 8.461, -2.992], [-5.077, 5.077, -2.992], [1.692, 6.769, -1.795], [-1.692, 3.384, -1.795], [-1.692, 6.769, -1.795], [-5.077, 3.384, -1.795], [1.692, 3.384, -1.795], [-3.384, 6.769, -0.598], [-6.769, 3.384, -0.598], [0.0, 3.384, -0.598], [0.0, 6.769, -0.598], [-3.384, 3.384, -0.598], [-3.384, 8.461, 0.598], [0.0, 1.692, 0.598], [0.0, 5.077, 0.598], [-3.384, 1.692, 0.598], [-3.384, 5.077, 0.598], [-1.692, 5.077, 1.795], [-1.692, 8.461, 1.795], [-5.077, 5.077, 1.795], [1.692, 5.077, 1.795], [-1.692, 1.692, 1.795], [-1.692, 6.769, 2.992], [-5.077, 3.384, 2.992], [-5.077, 6.769, 2.992], [1.692, 6.769, 2.992], [-1.692, 3.384, 2.992], [-0.0, 3.379, 4.185], [-0.001, 6.771, 4.183], [-3.385, 3.392, 4.185], [-3.384, 6.773, 4.185], [-3.385, 10.149, 4.187], [0.0, 5.074, 5.37], [-3.392, 1.7, 5.371], [-3.39, 5.088, 5.382], [-3.383, 8.459, 5.388], [0.005, 1.682, 5.382], [-1.701, 1.684, 6.552], [-1.69, 5.103, 6.56], [1.685, 5.05, 6.572], [-1.687, 8.484, 6.589], [-5.075, 5.071, 6.596], [-1.697, 3.397, 7.71], [1.685, 6.743, 7.73], [-1.685, 6.801, 7.772], [-5.084, 6.749, 7.799], [-5.068, 3.396, 7.824], [-0.063, 3.382, 8.953], [0.023, 6.764, 8.969], [3.334, 6.757, 8.974], [-3.314, 3.403, 8.991], [-3.366, 6.786, 8.995], [-0.273, 1.692, 10.156], [-0.091, 5.062, 10.165], [-3.196, 5.102, 10.189], [-3.119, 1.681, 10.178], [-3.448, 8.477, 10.184], [1.668, 6.178, 12.543], [-1.693, 3.581, 12.514], [-1.709, 7.754, 12.572], [-5.102, 5.273, 12.612], [-4.116, 2.971, 13.804], [-4.152, 7.233, 13.839], [-0.719, 5.512, 13.843], [-0.753, 1.325, 13.864], [-3.64, 8.237, 14.49], [-3.604, 3.95, 14.495], [-0.265, 2.307, 14.559], [-0.224, 6.479, 14.556], [-2.65, 5.953, 15.9], [-6.017, 3.417, 15.902], [0.76, 4.264, 15.914], [-2.645, 1.727, 15.909], [-1.638, 7.975, 17.346], [-5.006, 5.428, 17.354], [1.768, 6.28, 17.356], [-1.64, 3.749, 17.35], [-1.163, 8.922, 18.069], [-4.533, 6.382, 18.071], [2.238, 7.238, 18.066], [-1.158, 4.697, 18.064], [-3.533, 4.173, 19.471], [-3.534, 8.401, 19.468], [-0.145, 2.476, 19.468], [-0.142, 6.712, 19.46], [-2.517, 6.19, 20.881], [-5.913, 3.646, 20.885], [0.849, 4.48, 20.863], [-2.53, 1.946, 20.866], [-2.048, 7.149, 21.593], [-5.429, 4.598, 21.595], [1.323, 5.436, 21.575], [-2.061, 2.903, 21.582], [-4.421, 2.391, 23.038], [-4.433, 6.626, 23.034], [-1.068, 0.675, 23.015], [-1.053, 4.918, 23.01]]}}], "notes_on_the_results": {"notes": ["in cell 1 the two interfaces together are rich in the semiconductor's anions, as the search could choose among a face's endings and add atoms; a real contact with fewer to draw on could have another barrier", "a negative interface energy may mean that the two crystals gain by reacting, or may come from where a free chemical potential was put in its range. The barrier is that of the arrangements found, and another search could give a different one", "the search could add or remove atoms at the chemical potentials given, as if from a reservoir, and the interface energy includes what that gained; had the two crystals been their only source, with pure elements left over, the same cells would give −0.15 J/m², or less if those elements reacted in turn"]}, "run_times": ["structure search with the learned potential PET-MAD, 3 runs (127 to 171 atoms): 765 to 1,208 s each on 16 vCPUs (AMD EPYC).", "r²SCAN relaxation in our DFT code (137 atoms): 180 s on 16 vCPUs (Intel Xeon).", "r²SCAN single point in our DFT code (137 atoms): 461 s on 16 vCPUs (AMD EPYC)."]}